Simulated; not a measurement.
{"formula": "Ta3V4Sn", "space_group": "P4/mmm", "property": "plasma frequency and Fermi velocity", "method": {"name": "r²SCAN", "program": "The DFT code and BoltzTraP2 26.3.1", "known_error": "In our tests on 28 metals, its plasma frequencies missed the measured ones by 13% in the median and were mostly too high, most of all in the magnets Fe and FeSn, at 1.7 and 2.6 times the measured."}, "notes": ["BoltzTraP2 interpolated the bands from 1276 irreducible k-points. The sums over the Fermi surface are at 300 K, without spin–orbit coupling. The plasma frequency is Drude's, unscreened. All electrons are taken to have one mean free path λ, which isn't calculated. Correlations that make electrons heavier are left out.", "These are the figures of the magnetic order that is given, and can change much with that order.", "The remaining notes are on the crystal's structure and ground state.", "r²SCAN can give a metal moments that are too large, or that the real one lacks, and can choose the wrong order."], "structure": {"cell": {"a": 4.517, "c": 6.37}, "sites": [["Ta", "1a", 0, 0, 0], ["Ta", "1b", 0, 0, 0.5], ["Ta", "1c", 0.5, 0.5, 0], ["V", "4i", 0, 0.5, 0.2381], ["Sn", "1d", 0.5, 0.5, 0.5]], "relaxed_in": "r²SCAN", "starting_structure": "a calculated one from the Alexandria database"}, "values": {"plasma_frequency_eV": 2.8, "rms_fermi_velocity_1e5_m_per_s": 2.89, "resistivity_times_mean_free_path_1e-16_ohm_m2": 19.6, "lowest_plasma_frequency_eV": 2.02, "highest_plasma_frequency_eV": 3.11, "resistivity_times_mean_free_path_along_best_axis_1e-16_ohm_m2": 15.9, "resistivity_times_mean_free_path_along_worst_axis_1e-16_ohm_m2": 36.3}, "ground_state": {"method": "r²SCAN", "program": "dft", "energy_above_hull_meV_per_atom": 55, "magnetic_order": "antiferromagnetic"}, "notes_on_the_results": {"notes": ["The plasma frequency is 3.11 eV in the ab plane and 2.02 along c, with a root mean square of 2.80. On their own k-mesh, these sums have 0.58 states per eV and atom at the Fermi level.", "The resistivity times λ is 15.9 × 10⁻¹⁶ Ω m² in the ab plane and 36.3 along c, with a harmonic mean of 19.6."]}, "run_times": {"this_property": ["r²SCAN single point with band energies, 12 runs (16 atoms, 384 k-points, spin-polarised): from 17 s (bands at 42 k-points) to 2.8 min (bands at 320 k-points) on 16 vCPUs, summing to 11 min.", "BoltzTraP2, band interpolation and Boltzmann transport, 5 runs (16 atoms, 20 bands): from 5 s (42 irreducible k-points) to 18 s (1,276 irreducible k-points) on 4 vCPUs (AMD EPYC), summing to 40 s.", "Together these used 3.0 vCPU-hours."]}}